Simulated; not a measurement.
{"case": "Bi in place of Ge at the interface of NiGe(001) on Ge(001)", "method": "The results below are calculated by density functional theory, and not measured. Each follows the name of its functional. The learned potential PET-MAD relaxed 296 starting structures. From its lowest, undistorted sites and displacements of the best, r²SCAN in our DFT code (PAW, 500 eV, Gaussian smearing of 0.1 eV) relaxed 30 to 0.02 eV/Å on a shifted 3×2 k-mesh, and gave the listed sites' values on 5×4. The slab has a dipole correction. Its two ends are held, at the distance that PET-MAD's relaxation or else the clean cell gave, unless r²SCAN's stress across it was over 0.3 GPa and so reset that. HSE06, also in our DFT code, ran on the whole cell at r²SCAN's structures. Its value is its difference from r²SCAN on 2×2, added to r²SCAN's. Taking that on 2×2 with another shift instead moves the energies and shifts that are given by up to 0.04 eV. For 4 of HSE06's sites our DFT code warned that a state with a gap or unpaired electrons might lie lower, which wasn't pursued. Band edges are the bulk crystal's in the same functional, placed in the cell by the potential at its atoms. A site has spin only where a moment is given. Nothing has spin–orbit coupling.", "check_against_measurements": "This method failed its check against measurements: r²SCAN missed 14 segregation and partition energies at silicides and germanides by 0.46 eV (root mean square), against 0.28 eV for guessing zero, though nearly all of those rest on one study each and about half weren't at equilibrium. Its shifts at the lowest site missed 22 measured changes in the effective barrier, mostly at unknown densities of dopant, by 0.26 eV, against 0.29 eV for guessing no change, and had the right sign for only 11 of the 15 that were 0.1 eV or more. No measurement tested the segregation energy from the semiconductor's interior, which site is lowest, the barriers themselves, or any value in HSE06 or at the lower density.", "numerical_checks": "In 24 cases at contacts, r²SCAN single points in VASP came within 0.08 eV of our DFT code's for one segregation energy each and any shift, and a finer k-mesh moved those by up to 0.04 eV. A longer search found no lower site for that energy but for a form of Se in Si that only a dense sheet can take. A slab thinner by a fifth moved four dopants' energies at one contact by up to 0.07 eV from the semiconductor's interior and 0.13 eV from the metal's.", "limits": "This is one ordered interface at 0 K, with one dopant atom in each cell. It has no steps, dislocations, vacancies, clusters or second phases, which can dominate a real sample, and nothing tests whether so much of the dopant would dissolve.", "interface": "Calculated figures here are r²SCAN's, unless another method is named. NiGe (MnP type, space group Pnma, with a = 5.31, b = 3.45 and c = 5.80 Å before straining) is laid with its (001) face on Ge(001), and its [2 1 0] direction along the semiconductor's [0 1 0]. The semiconductor has r²SCAN's own lattice, and the contact is strained to fit it, by +1.7% along that direction and +3.8% across it, with a shear strain of 0.8%. That leaves it under a mean tension of 3.8 GPa, which a relaxed film lacks. That stress lowers a dopant's energy inside the contact by about 0.12 eV for each 5 Å³ that it adds, and does the opposite for one that shrinks the crystal. This orientation was picked because it fits a small cell, and needn't be the one in which a real film grows. The Ge ends in a plane of 5 Ge (a whole one has 6), with 1 bond between those atoms. The next plane has 1 Ni, and the one over it 1 Ge. At the interface, 1 Ni lies off the contact's own sites, and is counted with it. The bonds from the semiconductor to the contact, up to 1.2 times the sum of the covalent radii, are 7 Ge–Ni of 2.35 to 2.53 Å and 5 Ge–Ge of 2.43 to 2.80 Å. The slab has 30 Å of the semiconductor under 17 Å of the contact. The contact's far face is held on the strained crystal's sites, and is bare. Hydrogen closes every bond of the semiconductor's far face. In r²SCAN the Fermi level lies in or close to the valence band, so carriers bend the bands, by 0.06 eV between a depth of 8 Å and where the barrier is read. A test of whether the clean slab would keep a magnetic moment gave no result. The learned potential PET-MAD searched over where each crystal ends and how the two lie, with single atoms of Ni and Ge added or removed, and r²SCAN relaxed 10 of its lowest structures. The lowest of those was taken. Short anneals with that potential then found no lower arrangement of the same atoms. The search may have missed a lower structure, and kept only abrupt ones, so any mixing or further reaction of the two crystals is left out. The structure wasn't compared with a measured one.", "definitions": "The segregation energy is that of the cell with Bi on the lowest site found at the interface, less that with it on the lowest found in one side's interior, both in place of Ge. It is negative where the dopant prefers the interface, which reaches from about 3.7 Å under the boundary to 3.6 Å over it. The boundary is the height at which Ge, below, meets NiGe. The energies in sites count from that lowest site at the interface. Every cell is neutral and has one dopant, so in an interior too the dopants form a sheet. Its carriers can pass to the other side, 1 to 2 nm away, so that reference isn't a bulk crystal's at a set Fermi level. The shift is the doped cell's barrier for electrons less the clean cell's, from the electrostatic potential at the deep atoms of each side, so that it includes any band bending in the first 1 to 2 nm. The barrier for holes changes by as much the other way. A barrier lies between the Fermi level and a band edge of bulk Ge, and is negative where the Fermi level is in that band. Bi was also tried in place of Ni or as an interstitial, with DFT only where the potential put that near the lowest. Sites that replace different atoms are compared at the chemical potentials that the crystals Ge and NiGe set.", "warnings": ["HSE06 had a coarse k-mesh here, on which other contacts' shifts were up to about 0.1 eV off.", "In r²SCAN the fit leaves NiGe under a mean tension of 3.8 GPa, which can move a misfitting dopant's energy there by tenths of an eV from a relaxed film's.", "There is no value at a lower density, so how far the results are from a lone dopant's is untested.", "Some of these results are doubtful; see the notes after them."], "dopant_density_in_1e14_per_cm2": 1.03, "segregation_energy_eV": {"from the interior of Ge": {"r2SCAN": -1.44, "HSE06": -1.47}, "from the interior of NiGe": {"r2SCAN": -1.37, "HSE06": -1.35}}, "electron_barrier_shift_eV": {"r2SCAN": -0.01, "HSE06": -0.04}, "lowest_site_at_the_interface": {"relaxed_in": "r2SCAN", "place": "the third atomic layer of NiGe", "sort": "in place of Ge", "height_over_the_boundary_A": 0.9, "neighbours": "4 Ni at 2.68 to 2.73 Å", "replaces_atom": 147, "moved_off_that_site_A": 0.4, "largest_move_of_another_atom_A": 0.7}, "partition_energy_eV": {"inside NiGe less inside Ge": {"r2SCAN": -0.07, "HSE06": -0.12}}, "barriers_eV": {"r2SCAN": {"clean": {"for electrons": 0.38, "for holes": -0.03}, "doped": {"for electrons": 0.37, "for holes": -0.02}}, "HSE06": {"clean": {"for electrons": 0.73, "for holes": 0.01}, "doped": {"for electrons": 0.69, "for holes": 0.05}}}, "sites": [{"relaxed_in": "r2SCAN", "place": "the interior of Ge", "sort": "in place of Ge", "height_over_the_boundary_A": -15.8, "neighbours": "4 Ge at 2.70 to 2.71 Å", "replaces_atom": 58, "counts_as_the_interface": false, "energy_eV": {"r2SCAN": 1.44, "HSE06": 1.47}, "raises_the_upper_ends_levels_against_the_lowers_by_eV": {"r2SCAN": 0.66}}, {"relaxed_in": "r2SCAN", "place": "the seventh atomic layer of Ge", "sort": "in place of Ge", "height_over_the_boundary_A": -8.6, "neighbours": "4 Ge at 2.70 to 2.72 Å", "replaces_atom": 90, "counts_as_the_interface": false, "energy_eV": {"r2SCAN": 1.15}, "raises_the_upper_ends_levels_against_the_lowers_by_eV": {"r2SCAN": 0.52}}, {"relaxed_in": "r2SCAN", "place": "the third atomic layer of Ge", "sort": "in place of Ge", "height_over_the_boundary_A": -2.8, "neighbours": "4 Ge at 2.72 to 2.84 Å", "replaces_atom": 112, "counts_as_the_interface": true, "energy_eV": {"r2SCAN": 0.55, "HSE06": 0.58}, "electron_barrier_shift_eV": {"r2SCAN": -0.09, "HSE06": -0.18}}, {"relaxed_in": "r2SCAN", "place": "the first atomic layer of Ge", "sort": "in place of Ge", "height_over_the_boundary_A": -0.4, "neighbours": "1 Ni at 2.55 Å and 3 Ge at 2.69 to 2.77 Å", "replaces_atom": 138, "counts_as_the_interface": true, "energy_eV": {"r2SCAN": 0.33}, "electron_barrier_shift_eV": {"r2SCAN": -0.03}}, {"relaxed_in": "r2SCAN", "place": "the first atomic layer of Ge", "sort": "in place of Ge", "height_over_the_boundary_A": -0.1, "neighbours": "3 Ge at 2.70 to 2.88 Å and 2 Ni at 2.71 to 3.20 Å", "replaces_atom": 132, "counts_as_the_interface": true, "energy_eV": {"r2SCAN": 0.16}, "electron_barrier_shift_eV": {"r2SCAN": -0.03}}, {"relaxed_in": "r2SCAN", "place": "the first atomic layer of Ge", "sort": "in place of Ge", "height_over_the_boundary_A": 0.0, "neighbours": "2 Ni at 2.60 to 2.77 Å and 2 Ge at 2.72 to 2.85 Å", "replaces_atom": 114, "counts_as_the_interface": true, "energy_eV": {"r2SCAN": 0.14, "HSE06": 0.12}, "electron_barrier_shift_eV": {"r2SCAN": -0.02, "HSE06": -0.04}}, {"relaxed_in": "r2SCAN", "place": "the third atomic layer of NiGe", "sort": "in place of Ge", "height_over_the_boundary_A": 0.9, "neighbours": "4 Ni at 2.68 to 2.73 Å", "replaces_atom": 147, "moved_off_that_site_A": 0.4, "largest_move_of_another_atom_A": 0.7, "counts_as_the_interface": true, "energy_eV": {"r2SCAN": 0.0, "HSE06": 0.0}, "electron_barrier_shift_eV": {"r2SCAN": -0.01, "HSE06": -0.04}}, {"relaxed_in": "r2SCAN", "place": "the interior of NiGe", "sort": "in place of Ge", "height_over_the_boundary_A": 8.7, "neighbours": "6 Ni at 2.53 to 2.63 Å and 2 Ge at 3.04 to 3.05 Å", "replaces_atom": 205, "counts_as_the_interface": false, "energy_eV": {"r2SCAN": 1.37, "HSE06": 1.35}}], "change_in_an_electrons_potential_energy": {"about": "In r²SCAN, with the dopant on that lowest site: the median over the other atoms in slices of 4 Å, against the deep atoms of Ge.", "height_over_the_boundary_A": [-29, -26, -21, -18, -14, -10, -6, -2, 2, 6, 10, 14, 17], "eV": [0.0, 0.0, 0.0, 0.0, 0.0, 0.0, -0.01, -0.03, 0.01, 0.01, 0.01, 0.01, 0.01]}, "structures": {"about": "Cartesian positions in Å, both relaxed in r²SCAN. The doped one has the lowest site at the interface, and began from PET-MAD's relaxed structure. Atoms count from 1.", "cell": [[4.013, 8.0261, 0.0], [-8.0261, 8.0261, 0.0], [0.0, 0.0, 61.3944]], "boundary_z": 37.74, "held_atoms": [1, 2, 8, 9, 15, 16, 22, 23, 29, 30, 36, 37, 43, 44, 45, 46, 47, 48, 49, 50, 51, 52, 53, 54, 198, 199, 200, 201, 214, 215, 216, 217, 230, 231, 232, 233, 246, 247, 248, 249, 262, 263, 264, 265], "clean": ["Ge -0.010 2.310 7.882", "Ge -2.016 13.998 9.213", "Ge -6.029 7.983 10.627", "Ge -0.009 12.046 12.042", "Ge -4.022 6.026 13.460", "Ge 1.998 10.033 14.879", "Ge -2.014 4.014 16.298", "Ge -0.009 6.323 7.883", "Ge -6.029 9.985 9.212", "Ge -6.029 11.995 10.627", "Ge -4.022 8.033 12.042", "Ge -4.022 10.040 13.460", "Ge -2.015 6.020 14.878", "Ge -2.014 8.026 16.297", "Ge -0.010 10.336 7.882", "Ge 1.997 5.971 9.213", "Ge 1.997 7.983 10.627", "Ge -4.022 12.046 12.042", "Ge -4.022 14.052 13.460", "Ge -2.015 10.033 14.879", "Ge -2.014 12.040 16.298", "Ge -4.023 6.323 7.883", "Ge 1.997 9.985 9.212", "Ge -2.016 3.969 10.627", "Ge 4.004 8.033 12.042", "Ge -0.009 2.014 13.460", "Ge -2.015 14.046 14.878", "Ge -6.028 8.026 16.297", "Ge -4.023 10.336 7.882", "Ge -2.016 5.972 9.213", "Ge -2.016 7.983 10.627", "Ge -0.009 4.020 12.042", "Ge -0.009 6.026 13.460", "Ge -6.028 10.033 14.879", "Ge 1.999 4.014 16.298", "Ge -4.023 14.349 7.883", "Ge -2.016 9.985 9.213", "Ge -2.016 11.995 10.627", "Ge -0.009 8.033 12.042", "Ge -0.009 10.040 13.460", "Ge 1.998 6.020 14.878", "Ge 1.999 8.026 16.297", "H -0.009 3.816 7.617", "H -0.009 1.657 6.500", "H -0.009 5.671 6.500", "H -0.009 7.829 7.618", "H -0.009 11.842 7.617", "H -0.010 9.683 6.500", "H -4.023 7.829 7.619", "H -4.023 5.671 6.500", "H -4.023 11.842 7.617", "H -4.022 9.683 6.500", "H -4.022 13.697 6.500", "H -4.022 15.855 7.619", "Ge 4.005 8.026 17.717", "Ge -0.008 2.006 19.136", "Ge -2.013 14.047 20.558", "Ge -6.026 8.028 21.979", "Ge -0.006 12.037 23.392", "Ge -4.023 6.017 24.809", "Ge 2.003 10.033 26.246", "Ge -2.017 4.018 27.666", "Ge 4.008 8.020 29.077", "Ge -0.008 4.014 17.718", "Ge -0.007 6.021 19.138", "Ge -6.027 10.032 20.555", "Ge 2.000 4.011 21.974", "Ge -4.019 8.030 23.399", "Ge -4.017 10.037 24.821", "Ge -2.018 6.011 26.226", "Ge -2.010 8.018 27.635", "Ge -0.011 4.024 29.090", "Ge -0.007 8.026 17.716", "Ge -0.007 10.032 19.135", "Ge 2.000 6.021 20.558", "Ge 2.001 8.027 21.979", "Ge -4.018 12.037 23.392", "Ge -4.019 14.041 24.811", "Ge -2.006 10.039 26.237", "Ge -2.008 12.048 27.661", "Ge -0.006 7.999 29.053", "Ge -0.008 12.040 17.718", "Ge -4.020 6.021 19.138", "Ge 1.999 10.032 20.556", "Ge -2.013 4.013 21.973", "Ge 4.007 8.028 23.401", "Ge -0.005 2.011 24.821", "Ge -2.014 14.047 26.232", "Ge -6.029 8.028 27.648", "Ge -0.009 12.045 29.094", "Ge -4.021 8.026 17.716", "Ge -4.020 10.032 19.136", "Ge -2.013 6.022 20.557", "Ge -2.012 8.028 21.979", "Ge -0.007 4.011 23.392", "Ge -0.006 6.014 24.814", "Ge -6.025 10.042 26.243", "Ge 2.004 4.020 27.674", "Ge -4.014 8.033 29.049", "Ge -4.021 12.040 17.718", "Ge -4.020 14.047 19.138", "Ge -2.013 10.031 20.554", "Ge -2.012 12.036 21.973", "Ge -0.005 8.026 23.400", "Ge -0.001 10.035 24.819", "Ge 2.002 6.010 26.231", "Ge 2.007 8.012 27.649", "Ge -4.007 12.050 29.091", "Ge -0.029 2.004 30.486", "Ge -5.980 6.053 31.944", "Ge -6.013 8.086 33.363", "Ge -0.015 12.008 34.835", "Ge -4.318 6.027 36.215", "Ge -1.775 1.861 37.879", "Ge -0.001 6.028 30.527", "Ge -6.032 10.030 31.873", "Ge -6.010 12.011 33.302", "Ge -4.066 8.114 34.875", "Ge -3.799 10.168 36.271", "Ge -2.203 6.168 37.468", "Ge -0.026 9.993 30.462", "Ge 2.022 6.033 31.941", "Ge 2.013 8.049 33.367", "Ge -3.920 12.004 34.624", "Ge -4.042 14.004 36.000", "Ge -1.210 8.295 38.191", "Ge -4.005 6.053 30.491", "Ge 1.957 10.012 31.889", "Ge -2.095 3.999 33.280", "Ge 0.011 0.078 34.796", "Ge 0.062 2.116 36.225", "Ge -2.339 13.780 37.760", "Ge -4.012 10.023 30.482", "Ge -2.023 6.055 31.944", "Ge -2.030 8.030 33.438", "Ge -0.078 3.945 34.606", "Ge -0.122 5.911 36.032", "Ge -5.926 10.801 37.437", "Ge -3.991 14.055 30.525", "Ge -2.008 9.978 31.908", "Ge -1.925 12.002 33.270", "Ge 0.029 8.058 34.825", "Ge 0.100 10.015 36.417", "Ge 1.967 5.280 37.155", "Ni 3.095 8.634 39.692", "Ni -2.247 2.904 40.124", "Ge -6.598 7.987 39.125", "Ge 0.147 2.423 40.828", "Ni -6.157 7.175 42.435", "Ni 0.615 1.540 43.161", "Ge 3.528 7.800 41.950", "Ge -1.731 2.178 43.676", "Ni -3.094 5.468 39.695", "Ni -4.514 8.011 40.343", "Ge -0.934 4.591 39.093", "Ge -2.271 7.292 40.908", "Ni -0.583 3.901 42.495", "Ni -1.793 6.332 43.163", "Ge -2.844 4.540 41.877", "Ge -4.094 7.042 43.650", "Ni -5.825 10.209 39.711", "Ni 1.047 4.676 40.367", "Ge -3.565 9.885 39.184", "Ge -4.652 12.094 40.720", "Ni -2.970 8.851 42.465", "Ni -4.157 11.220 43.079", "Ge -5.332 9.458 41.956", "Ge 1.522 3.786 43.652", "Ni -0.166 7.017 39.842", "Ni -1.299 9.533 40.287", "Ge 2.096 6.549 39.221", "Ge 0.980 8.781 40.874", "Ni 2.642 5.521 42.463", "Ni 1.432 7.948 43.144", "Ge 0.300 6.140 42.010", "Ge -0.908 8.626 43.668", "Ni -2.519 12.136 39.567", "Ni -3.809 14.332 40.331", "Ge -0.286 11.487 39.075", "Ge -5.300 5.755 40.758", "Ni 0.206 10.371 42.417", "Ni -0.932 12.802 43.074", "Ge -2.099 11.117 41.816", "Ge -3.275 13.448 43.619", "Ni -1.884 10.416 37.726", "Ni 3.061 8.699 45.282", "Ni -2.165 3.082 45.933", "Ge -6.627 8.052 44.729", "Ge 0.183 2.424 46.475", "Ni -6.181 7.171 48.081", "Ni 3.070 8.724 50.904", "Ni -2.142 3.105 51.550", "Ni 0.638 1.543 48.737", "Ge -6.627 8.059 50.345", "Ge 3.517 7.818 47.536", "Ge -1.704 2.207 49.292", "Ge 0.184 2.464 52.121", "Ni -6.194 7.193 53.686", "Ni 0.628 1.575 54.348", "Ge 3.508 7.854 53.140", "Ge -1.709 2.236 54.894", "Ni -3.357 5.512 45.270", "Ni -4.542 7.932 45.917", "Ge -1.025 4.827 44.752", "Ge -2.215 7.261 46.469", "Ni -0.576 3.951 48.074", "Ni -3.350 5.516 50.901", "Ni -4.549 7.921 51.549", "Ni -1.767 6.363 48.730", "Ge -1.012 4.848 50.339", "Ge -2.912 4.620 47.529", "Ge -4.103 7.032 49.290", "Ge -2.223 7.279 52.121", "Ni -0.576 3.983 53.686", "Ni -1.780 6.391 54.348", "Ge -2.913 4.644 53.140", "Ge -4.117 7.052 54.894", "Ni -5.758 10.323 45.279", "Ni 1.064 4.686 45.925", "Ge -3.416 9.699 44.712", "Ge -4.613 12.070 46.474", "Ni -2.968 8.778 48.080", "Ni -5.760 10.331 50.900", "Ni 1.063 4.710 51.545", "Ni -4.176 11.183 48.739", "Ge -3.416 9.666 50.344", "Ge -5.306 9.434 47.540", "Ge 1.505 3.814 49.286", "Ge -4.633 12.093 52.121", "Ni -2.984 8.799 53.686", "Ni -4.188 11.206 54.348", "Ge -5.321 9.460 53.140", "Ge 1.501 3.841 54.894", "Ni -0.138 7.110 45.266", "Ni -1.343 9.529 45.934", "Ge 2.203 6.430 44.733", "Ge 0.986 8.853 46.480", "Ni 2.644 5.560 48.079", "Ni -0.140 7.118 50.902", "Ni -1.339 9.524 51.554", "Ni 1.440 7.960 48.741", "Ge 2.201 6.451 50.345", "Ge 0.308 6.215 47.530", "Ge -0.897 8.635 49.294", "Ge 0.986 8.884 52.121", "Ni 2.635 5.588 53.686", "Ni 1.431 7.996 54.348", "Ge 0.297 6.249 53.140", "Ge -0.906 8.657 54.894", "Ni -2.541 11.950 45.259", "Ni -3.741 14.330 45.918", "Ge -0.218 11.276 44.697", "Ge -5.419 5.657 46.475", "Ni 0.235 10.379 48.083", "Ni -2.546 11.936 50.901", "Ni -3.749 14.340 51.548", "Ni -0.966 12.791 48.741", "Ge -0.207 11.271 50.343", "Ge -2.100 11.050 47.533", "Ge -3.305 13.451 49.292", "Ge -5.433 5.674 52.121", "Ni 0.227 10.404 53.686", "Ni -0.977 12.812 54.348", "Ge -2.110 11.065 53.140", "Ge -3.314 13.473 54.894"], "doped": ["Ge -0.010 2.310 7.841", "Ge -2.016 13.998 9.171", "Ge -6.028 7.981 10.583", "Ge -0.008 12.040 11.996", "Ge -4.020 6.018 13.412", "Ge 2.000 10.022 14.830", "Ge -2.012 4.001 16.247", "Ge -0.009 6.323 7.841", "Ge -6.029 9.985 9.171", "Ge -6.028 11.994 10.583", "Ge -4.021 8.027 11.997", "Ge -4.020 10.032 13.413", "Ge -2.013 6.008 14.829", "Ge -2.012 8.013 16.246", "Ge -0.010 10.336 7.841", "Ge 1.997 5.972 9.171", "Ge 1.998 7.982 10.583", "Ge -4.021 12.040 11.996", "Ge -4.020 14.044 13.412", "Ge -2.013 10.022 14.830", "Ge -2.012 12.027 16.247", "Ge -4.023 6.323 7.841", "Ge 1.997 9.985 9.171", "Ge -2.015 3.968 10.583", "Ge 4.006 8.027 11.997", "Ge -0.007 2.006 13.413", "Ge -2.013 14.034 14.829", "Ge -6.025 8.013 16.246", "Ge -4.023 10.336 7.841", "Ge -2.016 5.972 9.171", "Ge -2.015 7.981 10.583", "Ge -0.008 4.013 11.996", "Ge -0.007 6.018 13.412", "Ge -6.026 10.022 14.830", "Ge 2.001 4.001 16.247", "Ge -4.023 14.349 7.841", "Ge -2.016 9.985 9.171", "Ge -2.015 11.994 10.583", "Ge -0.008 8.027 11.997", "Ge -0.007 10.032 13.413", "Ge 2.000 6.008 14.829", "Ge 2.001 8.013 16.246", "H -0.009 3.816 7.576", "H -0.009 1.657 6.458", "H -0.009 5.671 6.459", "H -0.009 7.829 7.577", "H -0.009 11.842 7.576", "H -0.010 9.683 6.458", "H -4.023 7.829 7.577", "H -4.023 5.671 6.459", "H -4.023 11.842 7.575", "H -4.022 9.683 6.458", "H -4.022 13.697 6.459", "H -4.022 15.855 7.578", "Ge 4.008 8.009 17.663", "Ge -0.004 1.987 19.081", "Ge -2.009 14.025 20.501", "Ge -6.022 8.004 21.921", "Ge -0.001 12.009 23.330", "Ge -4.016 5.987 24.747", "Ge 2.009 10.002 26.183", "Ge -2.011 3.984 27.606", "Ge 4.016 7.973 28.998", "Ge -0.005 3.997 17.665", "Ge -0.003 6.003 19.083", "Ge -6.023 10.009 20.498", "Ge 2.004 3.988 21.915", "Ge -4.015 8.002 23.340", "Ge -4.012 10.010 24.759", "Ge -2.012 5.977 26.164", "Ge -2.005 7.986 27.569", "Ge -0.003 3.988 29.028", "Ge -0.005 8.009 17.662", "Ge -0.004 10.013 19.080", "Ge 2.004 5.999 20.501", "Ge 2.005 8.003 21.922", "Ge -4.014 12.009 23.330", "Ge -4.013 14.010 24.750", "Ge -2.002 10.008 26.175", "Ge -1.999 12.013 27.602", "Ge 0.000 7.965 28.981", "Ge -0.005 12.023 17.665", "Ge -4.017 6.003 19.082", "Ge 2.003 10.008 20.498", "Ge -2.009 3.988 21.913", "Ge 4.012 8.000 23.342", "Ge 0.001 1.983 24.759", "Ge -2.006 14.009 26.168", "Ge -6.020 7.991 27.577", "Ge -0.001 12.004 29.038", "Ge -4.018 8.009 17.663", "Ge -4.017 10.013 19.081", "Ge -2.010 5.999 20.500", "Ge -2.008 8.004 21.921", "Ge -0.003 3.983 23.330", "Ge -0.003 5.983 24.751", "Ge -6.019 10.010 26.180", "Ge 2.010 3.987 27.611", "Ge -4.009 7.993 28.981", "Ge -4.018 12.023 17.665", "Ge -4.016 14.029 19.083", "Ge -2.010 10.008 20.497", "Ge -2.008 12.013 21.914", "Ge -0.001 7.999 23.341", "Ge 0.004 10.008 24.758", "Ge 2.007 5.975 26.164", "Ge 2.012 7.975 27.578", "Ge -4.001 12.013 29.029", "Ge -0.021 1.951 30.402", "Ge -5.973 6.012 31.883", "Ge -5.998 8.048 33.305", "Ge 0.024 11.928 34.717", "Ge -4.257 5.912 36.114", "Ge -1.770 1.873 37.847", "Ge 0.004 5.999 30.458", "Ge -6.033 9.978 31.793", "Ge -6.036 11.968 33.199", "Ge -4.064 8.064 34.836", "Ge -3.809 10.152 36.216", "Ge -2.197 6.188 37.432", "Ge -0.012 9.946 30.404", "Ge 2.026 6.004 31.872", "Ge 2.034 8.003 33.330", "Ge -3.953 11.923 34.497", "Ge -4.018 13.904 35.907", "Ge -1.188 8.334 38.126", "Ge -3.997 6.017 30.429", "Ge 1.985 9.952 31.821", "Ge -2.061 3.945 33.187", "Ge 0.047 0.038 34.764", "Ge 0.078 2.110 36.181", "Ge -2.236 13.068 37.424", "Ge -4.007 9.982 30.413", "Ge -2.013 6.019 31.879", "Ge -2.025 7.988 33.386", "Ge -0.069 3.925 34.550", "Ge -0.114 5.888 35.991", "Ge -5.909 10.848 37.413", "Ge -3.983 14.020 30.460", "Ge -2.004 9.928 31.838", "Ge -1.921 11.951 33.194", "Ge 0.035 8.026 34.774", "Ge 0.108 9.988 36.365", "Ge 1.988 5.311 37.112", "Ni 2.996 8.646 39.684", "Ni -2.185 2.951 40.100", "Bi -6.601 7.987 38.661", "Ge 0.180 2.415 40.779", "Ni -6.148 7.178 42.443", "Ni 0.628 1.558 43.138", "Ge 3.528 7.836 41.934", "Ge -1.713 2.201 43.662", "Ni -3.138 5.488 39.683", "Ni -4.483 8.005 40.338", "Ge -0.931 4.701 39.120", "Ge -2.236 7.289 40.883", "Ni -0.576 3.911 42.459", "Ni -1.786 6.357 43.149", "Ge -2.838 4.569 41.860", "Ge -4.094 7.045 43.642", "Ni -5.749 10.332 39.720", "Ni 1.050 4.705 40.377", "Ge -3.525 9.833 39.175", "Ge -4.641 12.144 40.744", "Ni -2.971 8.846 42.444", "Ni -4.160 11.222 43.084", "Ge -5.328 9.463 41.923", "Ge 1.523 3.805 43.637", "Ni -0.119 7.066 39.805", "Ni -1.311 9.555 40.248", "Ge 2.157 6.504 39.215", "Ge 0.965 8.827 40.882", "Ni 2.652 5.552 42.472", "Ni 1.431 7.978 43.144", "Ge 0.303 6.180 41.995", "Ge -0.907 8.645 43.661", "Ni -2.530 12.083 39.607", "Ni -3.777 14.332 40.378", "Ge -0.256 11.470 39.112", "Ge -5.347 5.787 40.699", "Ni 0.214 10.405 42.417", "Ni -0.930 12.805 43.049", "Ge -2.099 11.101 41.835", "Ge -3.268 13.455 43.618", "Ni -1.890 10.530 37.674", "Ni 3.066 8.715 45.269", "Ni -2.157 3.096 45.922", "Ge -6.622 8.063 44.715", "Ge 0.187 2.437 46.468", "Ni -6.177 7.177 48.082", "Ni 3.073 8.729 50.899", "Ni -2.141 3.109 51.545", "Ni 0.644 1.553 48.730", "Ge -6.626 8.063 50.342", "Ge 3.521 7.829 47.530", "Ge -1.701 2.214 49.286", "Ge 0.184 2.466 52.120", "Ni -6.194 7.193 53.686", "Ni 0.628 1.575 54.348", "Ge 3.508 7.854 53.140", "Ge -1.709 2.236 54.894", "Ni -3.347 5.525 45.260", "Ni -4.538 7.938 45.913", "Ge -1.018 4.839 44.726", "Ge -2.211 7.272 46.464", "Ni -0.572 3.960 48.070", "Ni -3.347 5.520 50.900", "Ni -4.549 7.926 51.548", "Ni -1.765 6.370 48.728", "Ge -1.010 4.853 50.336", "Ge -2.907 4.629 47.523", "Ge -4.098 7.038 49.287", "Ge -2.222 7.282 52.120", "Ni -0.576 3.983 53.686", "Ni -1.780 6.391 54.348", "Ge -2.913 4.644 53.140", "Ge -4.117 7.052 54.894", "Ni -5.759 10.333 45.266", "Ni 1.063 4.697 45.916", "Ge -3.414 9.701 44.701", "Ge -4.616 12.080 46.464", "Ni -2.965 8.787 48.074", "Ni -5.759 10.335 50.897", "Ni 1.066 4.712 51.544", "Ni -4.173 11.189 48.730", "Ge -3.416 9.671 50.339", "Ge -5.304 9.442 47.529", "Ge 1.509 3.822 49.284", "Ge -4.630 12.097 52.119", "Ni -2.984 8.799 53.686", "Ni -4.188 11.206 54.348", "Ge -5.321 9.460 53.140", "Ge 1.501 3.841 54.894", "Ni -0.136 7.122 45.260", "Ni -1.339 9.542 45.922", "Ge 2.204 6.447 44.726", "Ge 0.991 8.865 46.470", "Ni 2.646 5.567 48.074", "Ni -0.138 7.123 50.899", "Ni -1.339 9.529 51.547", "Ni 1.443 7.968 48.732", "Ge 2.201 6.456 50.341", "Ge 0.308 6.224 47.523", "Ge -0.893 8.641 49.289", "Ge 0.987 8.887 52.119", "Ni 2.635 5.588 53.686", "Ni 1.431 7.996 54.348", "Ge 0.297 6.249 53.140", "Ge -0.906 8.657 54.894", "Ni -2.539 11.958 45.260", "Ni -3.738 14.342 45.917", "Ge -0.216 11.298 44.694", "Ge -5.414 5.669 46.467", "Ni 0.238 10.387 48.075", "Ni -2.545 11.941 50.897", "Ni -3.750 14.344 51.545", "Ni -0.962 12.798 48.733", "Ge -0.205 11.276 50.338", "Ge -2.097 11.058 47.528", "Ge -3.303 13.456 49.286", "Ge -5.432 5.677 52.120", "Ni 0.227 10.404 53.686", "Ni -0.977 12.812 54.348", "Ge -2.110 11.065 53.140", "Ge -3.314 13.473 54.894"]}, "notes_on_the_results": {"warnings": ["In r²SCAN the Fermi level of the clean and doped cells lies at or past a band edge of Ge. Carriers then limit the shift, which depends on the method's gap and the slab's thickness.", "In HSE06 the Fermi level of the clean cell lies at or past a band edge of Ge. Carriers then limit the shift, which depends on the method's gap and the slab's thickness.", "In r²SCAN a site about halfway to the interior of Ge differs from the like site there by −0.29 eV, so that reference depends on its depth or its neighbours."]}, "run_times": ["r²SCAN relaxation in our DFT code, 33 runs (265 to 266 atoms): 677 to 1,418 s each on 32 vCPUs (AMD EPYC).", "search of the dopant's sites with the learned potential PET-MAD (265 atoms): 1,372 s on 16 vCPUs (AMD EPYC).", "r²SCAN single point in our DFT code, 14 runs (2 to 265 atoms): 5 to 674 s each on 16 vCPUs (AMD EPYC).", "r²SCAN single point in our DFT code, 2 runs (265 atoms): 443 to 1,090 s each on 32 vCPUs (AMD EPYC).", "run in our DFT code that needed a larger machine, 10 runs (265 atoms): 1,009 to 1,361 s each on 32 vCPUs (AMD EPYC).", "r²SCAN single point in our DFT code, 10 runs (265 atoms): 763 to 1,663 s each on 60 vCPUs (AMD EPYC, Intel Xeon).", "HSE06 single point in our DFT code, 12 runs (265 atoms): 726 to 1,645 s each on 60 vCPUs (AMD EPYC, Intel Xeon).", "r²SCAN band edges of a bulk crystal in our DFT code, 2 runs (2 atoms): 6 to 7 s each on 16 vCPUs (AMD EPYC).", "HSE06 band edges of a bulk crystal in our DFT code (2 atoms): 9 s on 16 vCPUs (AMD EPYC)."]}